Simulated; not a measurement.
{"formula": "CaCrCuAs2", "space_group": "I-4m2", "property": "electric field gradients and quadrupole couplings", "method": {"name": "r²SCAN", "program": "dft", "known_error": "In our tests on 74 crystals, none a known magnet or with a U, 83 quadrupole couplings lay typically 10% from the measured ones, but small ones can be far off, and in four salts with nearly degenerate d orbitals Fe's Mössbauer splittings were mostly 1.6 to 3 times too large."}, "notes": ["The gradients are for atoms at rest. Vzz is the tensor's principal value of largest size. A coupling is the size of eQVzz/h, for the isotope's tabulated quadrupole moment Q (Stone, IAEA, INDC(NDS)-0833, 2021).", "The gradients are those of the magnetic state, whose order, uneven filling of the orbitals or slight distortion can give a site a gradient or an asymmetry that the structure's symmetry forbids. Where it makes a site's atoms differ, the largest is given. An NQR line leaves out the hyperfine field of that order, which would split it.", "The remaining notes are on the crystal's structure and ground state.", "r²SCAN puts the magnetic metals Cr, Fe and Co too low in energy beside many of their compounds, so one that has been made can seem unstable, most of all where that element is among its competing phases.", "r²SCAN can give a metal moments that are too large, or that the real one lacks, and can choose the wrong order."], "caution": "Some of these results are doubtful; see the notes after them.", "values": {"sites": {"Ca": {"Vzz_1e21_V_per_m2": 0.14, "asymmetry": 0.0, "isotope": "43Ca", "quadrupole_coupling_size_MHz": 0.136, "highest_NQR_line_MHz": 0.029}, "Cr": {"Vzz_1e21_V_per_m2": 2.17, "asymmetry": 0.0, "isotope": "53Cr", "quadrupole_coupling_size_MHz": 7.88, "highest_NQR_line_MHz": 3.94}, "Cu": {"Vzz_1e21_V_per_m2": 2.24, "asymmetry": 0.0, "Vzz_axis": "along c", "isotope": "63Cu", "quadrupole_coupling_size_MHz": 11.9, "highest_NQR_line_MHz": 5.96}, "As": {"Vzz_1e21_V_per_m2": -6.54, "asymmetry": 0.19, "isotope": "75As", "quadrupole_coupling_size_MHz": 49.2, "highest_NQR_line_MHz": 24.7}}}, "structure": {"cell": {"a": 3.986, "c": 12.037}, "sites": [["Ca", "2a", 0, 0, 0], ["Cr", "2c", 0, 0.5, 0.25], ["Cu", "2d", 0, 0.5, 0.75], ["As", "4e", 0, 0, 0.3694]], "relaxed_in": "r²SCAN", "starting_structure": "a guess, made by putting other elements into a known structure and scaling its cell"}, "ground_state": {"method": "r²SCAN", "program": "dft", "energy_above_hull_meV_per_atom": 124, "magnetic_order": "ferromagnetic", "kind_of_order_is_decided_in_this_method": false}, "notes_on_the_results": {"notes": ["By Löwdin's projections, Cu's d orbitals hold 9.73 electrons, and dxy + dx²−y² − (dxz + dyz)/2 − dz² is 0.00, with z along the axis of Vzz. These counts move charge from anions to cations, so they compare only between sites with like neighbours, and to about 0.03 electron. A positive imbalance makes Vzz more positive, but uneven p orbitals, which aren't counted, often outweigh it.", "At Ca, Cr and As, a coarser mesh of k-points may change the gradient by up to a quarter, or by 0.04 × 10²¹ V/m² where it is small.", "The remaining notes are on the crystal's structure and ground state.", "The magnetic order is undecided, since the lowest states are too close to rank with confidence."]}, "run_times": {"this_property": ["r²SCAN single point with electric field gradients (5 atoms, 3,969 k-points, spin-polarised): 58 s on 16 vCPUs (AMD EPYC).", "r²SCAN single point with electric field gradients (5 atoms, 1,944 k-points, spin-polarised): 2.2 min on 4 vCPUs (AMD EPYC).", "r²SCAN single point (5 atoms, 1,024 k-points, spin-polarised): 67 s on 4 vCPUs (AMD EPYC).", "Together these used 29 vCPU-minutes."]}}